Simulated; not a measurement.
{"formula": "NaTlMoBr6", "space_group": "P-31c", "property": "magnetic ordering temperature, exchange couplings and magnons", "method": {"name": "r²SCAN+U+rVV10 (U = 2.7 eV on Mo) fit to collinear orders' energies, with a classical Monte Carlo", "program": "The DFT code and UppASD 6.0.2", "known_error": "On oxides and fluorides with a U it was mostly too low, and came within a quarter of the measured ordering temperature for 7 of 9 in our first test but only 1 of 11 in a second, where it gave 0.1 to 2 times the measured one, and it was far too high for a ferromagnetic iodide."}, "notes": ["The couplings are from the energies of collinear orders, with the relaxed crystal held. 9 runs were made, in cells of up to 36 atoms. The k-meshes have 54 to 108 points.", "The magnons are from linear spin-wave theory without anisotropy.", "The Curie–Weiss temperature is much rougher than an ordering temperature, and can have the wrong sign where couplings compete.", "A coupling's neighbours are the number of such pairs that an atom of its first site has, on average.", "With the same couplings, quantum spins S would have mean-field and Curie–Weiss temperatures (S + 1)/S times as large as these classical ones.", "With a U the couplings and magnons may still be too strong. Classical spins order too low, which can hide that in the temperature.", "The values leave out spin–orbit coupling.", "The remaining notes are on the crystal's structure and ground state.", "r²SCAN+U+rVV10 can choose the wrong magnetic order, or give one to a crystal that really has none."], "caution": "The crystal's structure or ground state is in some doubt; see the notes after the results.", "structure": {"cell": {"a": 7.194, "c": 12.134}, "sites": [["Na", "2c", "1/3", "2/3", 0.25], ["Tl", "2a", 0, 0, 0.25], ["Mo", "2d", "2/3", "1/3", 0.25], ["Br", "12i", 0.0358, 0.3731, 0.6242]], "relaxed_in": "r²SCAN+U+rVV10 (U = 2.7 eV on Mo)", "starting_structure": "a calculated one from the Alexandria database"}, "values": {"neel_temperature_K": 444, "mean_field_temperature_K": 685, "curie_weiss_temperature_K": 620, "model_keeps_the_order": true, "magnon_bandwidth_meV": 261, "fastest_magnon_speed_km_per_s": 30, "slowest_magnon_speed_km_per_s": 7.7, "mean_spins_with_what_they_induce_μB": {"Mo": 2.0}, "chief_couplings": [{"pair": "Mo–Mo", "distance_Å": 7.19, "neighbours": 6, "spins": "parallel", "J_meV": 28.1}, {"pair": "Mo–Mo", "distance_Å": 7.35, "neighbours": 6, "spins": "opposed", "J_meV": -2.0}, {"pair": "Mo–Mo", "distance_Å": 10.29, "neighbours": 6, "spins": "opposed", "J_meV": 0.6}]}, "ground_state": {"method": "r²SCAN+U+rVV10", "program": "dft", "energy_above_hull_meV_per_atom": 26, "magnetic_order": "antiferromagnetic"}, "notes_on_the_results": {"notes": ["They are fitted to E = −Σ J e·e over pairs of unit vectors, so a positive J favours parallel spins. There are 3 couplings, out to 10.3 Å, which take in those of longer bonds. The fit misses the energies by 0.59 meV per spin, where those energies span 120 meV per spin.", "All of one atom's couplings add up to: Mo +177 meV. In such a sum each counts as positive where it favours this order. In the model, parallel spins lie 8.4 meV per spin above this order, with the structure held.", "In the model this order is stable against every small turn, so no spiral, canting or other order lies lower.", "The remaining notes are on the crystal's structure and ground state.", "The crystal's relaxation moved far from the starting structure.", "The gap in r²SCAN+U+rVV10 may be too narrow, but a U on Mo or W can also open a gap in a crystal that is really a metal."]}, "run_times": {"this_property": ["r²SCAN+U+rVV10 single point, 9 runs (spin-polarised): from 55 s (18 atoms, 108 k-points) to 3.9 min (36 atoms, 64 k-points) on 16 vCPUs (Intel Xeon), summing to 23 min.", "UppASD, classical Heisenberg Monte Carlo temperature scan with the model's ground state and spin waves (2 spins and 18 couplings per cell, supercells of some thousands of spins): 35 s on 16 vCPUs (AMD EPYC).", "Together these used 6.3 vCPU-hours."]}}